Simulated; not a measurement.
{"reaction": "SiH2(NHtBu)2 + HF → SiHF(NHtBu)2 + H2", "what": "Exchange of H in bis(tert-butylamino)silane (BTBAS) with HF, in the gas", "ligands": {"NHtBu": "tert-butylamido"}, "about": "Each species is calculated as one uncharged molecule in vacuum, in its lowest form found, whatever its form in a real solid, liquid or vapour. Molecules are chosen to fill series, and some have never been made.", "series": ["Exchange of H in SiH2Z2 with HF, in the gas", "Exchange of H in SiH2(NHtBu)2 with a co-reactant, in the gas"], "method": {"program": "The DFT code, in Gaussian basis sets, with all electrons and scalar relativity (X2C).", "structures": "Shapes, conformers and spins were searched with the learned potential OrbMol-v2. The lowest few of each spin were then relaxed in PBE0-D3(BJ), which also gave the harmonic vibrations. That used x2c-TZVPPall on C and H, and the energies' basis on other atoms.", "energies": "Single points on those structures, each with a search for lower electronic states, in x2c-TZVPPall (quadruple zeta from K on) with added diffuse functions, and with no counterpoise correction. Open shells are unrestricted, and so is a singlet where that lowers it. Each species has the spin that is lowest in ωB97M-V, which is the main method. ωB97M(2) is a double hybrid.", "CCSD(T)": "On restricted Hartree–Fock orbitals, in x2c-TZVPPall, plus MP2's change on going to x2c-QZVPPall with added diffuse functions. Hf to Hg instead have cc-pwCVTZ-PP and cc-pwCVQZ-PP, with core potentials. The valence is correlated, with any shells just under it, and the rest is frozen. It isn't extrapolated to a complete basis.", "thermal_terms": "An ideal gas at 1 bar, of rigid rotors with PBE0-D3(BJ)'s unscaled harmonic vibrations. The entropy of modes under about 100 cm⁻¹ is damped by Grimme's formula. Only one conformer counts, so entropies and free energies of floppy molecules are rough. All the methods share these terms, and the spin–orbit shift.", "charges_and_bond_orders": "Intrinsic charges and spin populations come from the DFT code's own form of intrinsic atomic orbitals, and bond orders are Wiberg–Mayer indices in similar orbitals.", "spin_orbit_coupling": "Only degenerate radicals' first-order lowering is counted, from their PBE0 orbitals, or for a free atom from the DFT code's built-in PBE atom."}, "check_against_measurements": "On 30 measured exchange enthalpies (nearly all the mean, per ligand, of replacing all of a centre's halides, methyls or hydrides with HF or water), ωB97M-V is off by a mean of 5 kJ/mol (11%), and passes the marks that were set beforehand. Its changes between like molecules are 19% off, and 58 of the 58 clear ones have the right sign. The other methods' mean errors are PBE0-D3(BJ) 15% on 32, r²SCAN-D4 10% on 32, ωB97M(2) 9.7%, CCSD(T) 7.6%. Cases that the two ωB97M functionals were probably fitted to don't count for those.", "check_of_the_search": "Of 139 random reactions that were searched again, with 2.5 times the effort and other random starts, 0 of 263 species and 2 of 32 saddles came out over 4 kJ/mol lower. The largest fall in a barrier was 41 kJ/mol (13%). The reaction enthalpies moved by a mean of 0.1 kJ/mol (0.04%). That leaves out 1 whose repeat hadn't ended.", "products_less_reactants": {"enthalpy_at_298_K_kJ_per_mol": {"ωB97M-V": -149.9, "PBE0-D3(BJ)": -139.2, "r²SCAN-D4": -156.5, "ωB97M(2)": -148.2, "CCSD(T)": -150.1}, "agreement": "The 5 values agree on its sign. They span 17 kJ/mol, or 11% of ωB97M-V's.", "its_parts_kJ_per_mol": {"ωB97M-V electronic energy": -140.4, "spin–orbit shift": 0.0, "PBE0-D3(BJ) zero-point energy": -12.3, "heating to 298 K": 2.8}, "PBE0-D3(BJ)_entropy_at_298_K_J_per_mol_K": -22, "ωB97M-V_Gibbs_energy_at_1_bar_kJ_per_mol": {"298 K": -143, "500 K": -139, "700 K": -135}, "D3(BJ)_dispersion's_part_of_PBE0's_value_kJ_per_mol": 0.6}, "barrier": {"path": "One step, in the reactant's spin, in which one molecule of the co-reactant binds to the centre, and passes a hydrogen to the leaving ligand's donor atom. No other mechanism was searched, and one may be faster. Any complex of the two reactants isn't calculated here. Where a Lewis acid meets a base such as NH3 or H2O, the barrier from their complex can be higher by 100 kJ/mol or more.", "search": "It's the lowest found in 48 tries with the learned potential OrbMol-v2, refined in PBE0-D3(BJ). Only the potential's own saddle, which lies close by, was followed downhill to both sides.", "check_against_measurements": "This kind of step is unchecked, as the check had no such case. A check on 9 measured activation energies (of β-hydride elimination from alkyls of B, Al and Ga, and of the decay of SiH4, Si2H6 and GeH4) missed its marks, as only 5 gave a saddle in PBE0. With ωB97M-V added for such saddles, 9 of the same cases give one, and ωB97M-V is off by a mean of 10 kJ/mol (6.3%), and most on Si2H6, whose saddle lies under its products. Its changes between like molecules are 83% off, and too few are clear for a verdict.", "from_the_separate_reactants_to_the_saddle_without_tunnelling": {"enthalpy_at_298_K_kJ_per_mol": {"ωB97M-V": 103.9, "PBE0-D3(BJ)": 98.4, "r²SCAN-D4": 86.4, "ωB97M(2)": 110.2, "CCSD(T)": 115.6}, "agreement": "The 5 values agree on its sign. They span 29 kJ/mol, or 28% of ωB97M-V's.", "its_parts_kJ_per_mol": {"ωB97M-V electronic energy": 109.0, "spin–orbit shift": 0.0, "PBE0-D3(BJ) zero-point energy": -0.1, "heating to 298 K": -5.0}, "PBE0-D3(BJ)_entropy_at_298_K_J_per_mol_K": -147, "ωB97M-V_Gibbs_energy_at_1_bar_kJ_per_mol": {"298 K": 148, "500 K": 178, "700 K": 209}, "D3(BJ)_dispersion's_part_of_PBE0's_value_kJ_per_mol": -5.1}, "saddle_in_PBE0-D3(BJ)": {"imaginary_wavenumber_cm⁻¹": 912, "breaking": [{"bond": "F–H", "length_Å": 1.228, "order": 0.27}, {"bond": "Si–H", "length_Å": 1.732, "order": 0.35}], "forming": [{"bond": "H–H", "length_Å": 0.943, "order": 0.45}, {"bond": "Si–F", "length_Å": 2.046, "order": 0.24}], "moving_hydrogen's_intrinsic_charge_e": 0.27, "centre's_intrinsic_charge_e": 1.27, "atoms_Å": "Si 0.000 0.000 0.000; H -0.978 -1.430 0.012; H -0.840 1.164 -0.323; C -0.834 2.174 2.498; C -0.889 0.655 2.640; C -2.313 0.164 2.378; C -0.476 0.274 4.056; N 0.072 0.036 1.718; H -1.523 2.649 3.199; H 0.175 2.537 2.703; H -1.110 2.488 1.491; H -2.368 -0.922 2.477; H -3.018 0.609 3.083; H -2.637 0.430 1.370; H -1.144 0.727 4.790; H 0.541 0.614 4.263; H -0.514 -0.811 4.192; H 0.552 -0.738 2.150; C 2.964 1.411 0.619; C 2.902 -0.003 0.048; C 3.251 -1.018 1.136; C 3.915 -0.131 -1.084; N 1.583 -0.277 -0.533; H 2.754 2.144 -0.162; H 2.231 1.534 1.416; H 3.956 1.616 1.027; H 2.603 -0.902 2.005; H 3.148 -2.035 0.756; H 4.280 -0.877 1.476; H 3.692 0.582 -1.881; H 3.898 -1.140 -1.506; H 4.924 0.066 -0.721; H 1.627 -0.566 -1.496; F -0.525 -0.621 -1.877; H -0.928 -1.272 -0.917"}}, "rates": {"method": "Transition-state theory for this one path, with no tunnelling or recrossing, for a free precursor molecule in 100 Pa of the co-reactant. It's capped where the step or its reverse would outrun the collisions of hard spheres 5 Å across. Where the two bind by over about 90 kJ/mol, most of the precursor can be held as their complex, and reacts more slowly than this. It's the forward rate alone, in the high-pressure limit, so a small molecule at a reactor's pressure can be far slower, and a surface far faster. The rates aren't checked against measurements, and an error of 10 kJ/mol changes one 8-fold at 300 °C. The methods share their entropies, whose error can be tenfold too, and isn't in the spread.", "200 °C": {"log10_of_the_rate_per_s": {"ωB97M-V": -9.2, "PBE0-D3(BJ)": -8.6, "r²SCAN-D4": -7.3, "ωB97M(2)": -9.9, "CCSD(T)": -10.5}, "spread_across_methods_in_powers_of_ten": 3.2, "in_ωB97M-V": {"set_by": "the saddle", "ΔH_kJ_per_mol": 103, "log10_of_the_prefactor_of_exp(−ΔH/RT)_per_s": 2.2}}, "300 °C": {"log10_of_the_rate_per_s": {"ωB97M-V": -7.2, "PBE0-D3(BJ)": -6.7, "r²SCAN-D4": -5.6, "ωB97M(2)": -7.7, "CCSD(T)": -8.2}, "spread_across_methods_in_powers_of_ten": 2.7, "in_ωB97M-V": {"set_by": "the saddle", "ΔH_kJ_per_mol": 103, "log10_of_the_prefactor_of_exp(−ΔH/RT)_per_s": 2.2}}, "400 °C": {"log10_of_the_rate_per_s": {"ωB97M-V": -5.7, "PBE0-D3(BJ)": -5.3, "r²SCAN-D4": -4.4, "ωB97M(2)": -6.2, "CCSD(T)": -6.6}, "spread_across_methods_in_powers_of_ten": 2.3, "in_ωB97M-V": {"set_by": "the saddle", "ΔH_kJ_per_mol": 103, "log10_of_the_prefactor_of_exp(−ΔH/RT)_per_s": 2.3}}}, "species": [{"species": "SiH2(NHtBu)2", "name": "bis(tert-butylamino)silane (BTBAS)", "formula": "C8H22N2Si", "spin": "singlet", "starts_relaxed": {"by the learned potential": 32, "by DFT, until clearly higher": 2}, "in_PBE0-D3(BJ)": {"bonds_to_the_centre": [{"ligand": "H", "count": 2, "distances_Å": {"Si–H": 1.486}, "bond_order": 0.91, "relaxed_force_constant_N_per_m": 277, "ligand's_intrinsic_charge_e": -0.16}, {"ligand": "NHtBu", "count": 2, "distances_Å": {"Si–N": 1.719}, "bond_order": 0.87, "relaxed_force_constant_N_per_m": 406, "ligand's_intrinsic_charge_e": -0.35}], "angles_degrees": {"H–Si–H": [111], "H–Si–N": [102, 112, 113], "N–Si–N": [118]}, "centre's_charge_e": {"intrinsic": 1.02, "Bader": 2.96}, "dipole_moment_D": 1.22, "highest_filled_level_eV": -6.43, "orbital_gap_eV": 6.19, "zero_point_energy_kJ_per_mol": 774.4, "entropy_at_298_K_J_per_mol_K": 502, "strongest_harmonic_infrared_bands_[cm⁻¹,km/mol]": [[927, 238], [938, 153], [1271, 189], [2184, 141], [3126, 131]], "atoms_Å": "Si 0.000 0.000 0.000; H 0.107 -1.473 -0.159; H -1.051 0.551 -0.901; C -0.699 2.568 1.665; C -0.980 1.265 2.402; C -2.491 1.071 2.527; C -0.355 1.324 3.794; N -0.390 0.149 1.667; H -1.132 3.407 2.212; H 0.373 2.738 1.564; H -1.143 2.560 0.667; H -2.715 0.136 3.046; H -2.953 1.887 3.088; H -2.950 1.026 1.538; H -0.786 2.135 4.385; H 0.722 1.480 3.722; H -0.527 0.388 4.332; H -0.504 -0.728 2.154; C 3.082 1.693 1.004; C 2.790 0.685 -0.109; C 3.035 -0.725 0.413; C 3.710 0.954 -1.295; N 1.407 0.799 -0.563; H 2.889 2.712 0.659; H 2.442 1.496 1.866; H 4.124 1.637 1.327; H 2.395 -0.942 1.272; H 2.834 -1.466 -0.361; H 4.072 -0.831 0.736; H 3.537 1.956 -1.696; H 3.524 0.232 -2.092; H 4.759 0.889 -1.001; H 1.250 1.619 -1.127"}}, {"species": "HF", "name": "hydrogen fluoride", "formula": "HF", "smiles": "F", "spin": "singlet"}, {"species": "SiHF(NHtBu)2", "name": "bis(tert-butylamino)fluorosilane", "formula": "C8H21FN2Si", "spin": "singlet", "starts_relaxed": {"by the learned potential": 40, "by DFT, until clearly higher": 2}, "in_PBE0-D3(BJ)": {"bonds_to_the_centre": [{"ligand": "H", "count": 1, "distances_Å": {"Si–H": 1.48}, "bond_order": 0.86, "relaxed_force_constant_N_per_m": 284, "ligand's_intrinsic_charge_e": -0.19}, {"ligand": "F", "count": 1, "distances_Å": {"Si–F": 1.61}, "bond_order": 0.61, "relaxed_force_constant_N_per_m": 465, "ligand's_intrinsic_charge_e": -0.58}, {"ligand": "NHtBu", "count": 2, "distances_Å": {"Si–N": 1.695}, "bond_order": 0.94, "relaxed_force_constant_N_per_m": 471, "ligand's_intrinsic_charge_e": -0.33}], "angles_degrees": {"F–Si–H": [104], "F–Si–N": [106, 114], "H–Si–N": [105, 116], "N–Si–N": [111]}, "centre's_charge_e": {"intrinsic": 1.44, "Bader": 3.11}, "dipole_moment_D": 2.15, "highest_filled_level_eV": -6.8, "orbital_gap_eV": 6.51, "zero_point_energy_kJ_per_mol": 760.6, "entropy_at_298_K_J_per_mol_K": 524, "strongest_harmonic_infrared_bands_[cm⁻¹,km/mol]": [[916, 178], [1064, 169], [1263, 153], [1406, 180], [2234, 146]], "atoms_Å": "Si 0.000 0.000 0.000; H 1.068 -0.996 0.242; F 0.794 1.370 -0.291; C -1.981 1.147 3.292; C -2.095 0.812 1.809; C -2.141 2.104 1.001; C -3.371 0.007 1.565; N -0.919 0.031 1.424; H -2.844 1.724 3.628; H -1.078 1.728 3.483; H -1.936 0.234 3.892; H -3.017 2.691 1.282; H -2.202 1.897 -0.069; H -1.248 2.704 1.181; H -3.337 -0.940 2.108; H -4.255 0.559 1.893; H -3.489 -0.216 0.503; H -0.601 -0.588 2.154; C 0.715 -0.288 -3.098; C -0.752 -0.025 -2.772; C -1.106 1.420 -3.125; C -1.627 -0.979 -3.575; N -0.995 -0.273 -1.351; H 1.370 0.380 -2.536; H 0.904 -0.120 -4.159; H 0.982 -1.320 -2.858; H -0.498 2.112 -2.541; H -2.157 1.618 -2.903; H -0.938 1.621 -4.186; H -1.492 -0.821 -4.646; H -2.684 -0.819 -3.345; H -1.377 -2.016 -3.344; H -1.904 -0.659 -1.159"}}, {"species": "H2", "name": "hydrogen", "formula": "H2", "smiles": "[H][H]", "spin": "singlet"}], "run_times": ["search over shapes, conformers and spins, with the learned potential OrbMol-v2, 4 runs (2 to 33 atoms): 10 to 163 s each on 4 vCPUs (AMD EPYC).", "PBE0-D3(BJ) relaxations and vibrations, in the DFT code, 2 runs (33 atoms): 94 to 109 s each on 16 vCPUs (AMD EPYC).", "single points in four functionals, with PBE0's charges and bond orders, in the DFT code, 3 runs (33 to 35 atoms): 84 to 95 s each on 16 vCPUs (AMD EPYC).", "PBE0-D3(BJ) relaxations and vibrations, in the DFT code, 2 runs (2 atoms): 3 to 4 s each on 4 vCPUs (AMD EPYC).", "single points in four functionals, with PBE0's charges and bond orders, in the DFT code, 2 runs (2 atoms): 9 to 10 s each on 4 vCPUs (AMD EPYC).", "CCSD(T) in a triple-zeta basis, and MP2 in a quadruple-zeta one, in the DFT code, 2 runs (33 to 35 atoms): 48 to 75 s each on one H200.", "CCSD(T) in a triple-zeta basis, and MP2 in a quadruple-zeta one, in the DFT code, 2 runs (2 atoms): 3 s each on 4 vCPUs (AMD EPYC).", "CCSD(T) in a triple-zeta basis, and MP2 in a quadruple-zeta one, in the DFT code (33 atoms): 67 s on one H100.", "search for the saddle point, with the learned potential OrbMol-v2 (35 atoms): 1,007 s on 4 vCPUs (AMD EPYC).", "PBE0-D3(BJ) saddle search and vibrations, in the DFT code (35 atoms): 105 s on 16 vCPUs (AMD EPYC)."]}